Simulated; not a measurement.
{"formula": "TlICl2", "space_group": "P6_3/mmc", "property": "relaxed structure and formation energy", "method": {"name": "r²SCAN+rVV10", "program": "our DFT code"}, "notes": ["A learned potential took the relaxation's first steps, and DFT finished it. No distortion of lower symmetry was looked for, except any that an order of spins or orbitals brings, so the crystal may be unstable against one.", "The values with spin–orbit coupling rest on a further run, with no atom moved. All the others leave it out. In our tests on six compounds, our DFT code and VASP differed by 0.01 eV per atom on average in the coupling's effect on the formation energy.", "The hull is built from a list of measured and predicted phases of these elements, in the same method. Most of those were relaxed by a learned potential and then loosely by DFT, which in a few left the potential's cell as it was.", "Without spin–orbit coupling, which lowers free atoms of Tl, Pb, Bi and Po, the cohesive energy is too high.", "The formation energy is relative to hcp Tl, solid I₂ and Cl₂ molecules.", "The gap of a halide in r²SCAN+rVV10 is typically 25 to 35% too narrow, by our tests.", "With spin–orbit coupling a gap in r²SCAN+rVV10 is usually too narrow, so it needn't be nearer the real one than the gap without."], "values": {"formation_energy_eV_per_atom": -0.67, "energy_above_hull_meV_per_atom": 121, "cohesive_energy_eV_per_atom": 2.28, "band_gap_eV": 2.27, "gap_is_direct": false, "least_direct_gap_eV": 2.39, "density_g_per_cm3": 3.99, "volume_Å3_per_atom": 41.85, "magnetic_order": "none", "formation_energy_with_spin_orbit_eV_per_atom": -0.63, "band_gap_with_spin_orbit_eV": 2.07, "least_direct_gap_with_spin_orbit_eV": 2.21, "dimensions_of_bonding": 3, "is_polar": false, "nearest_neighbours_Å": {"I–Cl": 2.57, "Tl–Cl": 3.18}, "neighbours": {"Tl": "6 Cl at 3.18 Å [TlCl₆ octahedron, angles 78 to 102°]", "I": "2 Cl at 2.57 Å (180° apart)", "Cl": "1 I at 2.57 Å and 3 Tl at 3.18 Å"}, "lowest_mixture_of_other_formulas": [{"formula": "Tl2Cl3", "space_group": "Pnma", "share_of_atoms": 0.417, "formation_energy_eV_per_atom": -1.147, "structure_is_from": "the Materials Project"}, {"formula": "TlCl3", "space_group": "C2/m", "share_of_atoms": 0.333, "formation_energy_eV_per_atom": -0.939, "structure_is_from": "the Materials Project"}, {"formula": "I2", "share_of_atoms": 0.25}], "energy_above_that_mixture_meV_per_atom": 121}, "structure": {"cell": {"a": 4.934, "c": 15.882}, "sites": [["Tl", "2a", 0, 0, 0], ["I", "2c", "1/3", "2/3", 0.25], ["Cl", "4f", "1/3", "2/3", 0.0883]], "relaxed_in": "r²SCAN+rVV10", "before_relaxation": {"source": "a calculated one from the Alexandria database", "space_group": "P6_3/mmc", "cell": {"a": 5.131, "c": 15.907}, "sites": [["Tl", "2a", 0, 0, 0], ["I", "2c", "1/3", "2/3", 0.25], ["Cl", "4f", "1/3", "2/3", 0.0879]]}}, "notes_on_the_results": {"notes": ["Through its 6 Cl, Tl shares edges with 6 Tl. That count leaves out I.", "Another structure of this formula, one from Alexandria in space group Pnma, lies 57 meV per atom below the crystal. That structure has a formation energy of −0.727 eV per atom and 34.6 Å³ per atom, and is listed with 16 atoms in its primitive cell. On its own mesh of k-points, that structure's gap is 2.4 eV in r²SCAN+rVV10.", "No moments survive from a start with parallel spins.", "The band gap is indirect, from K to M. The least direct gap lies at M."], "on_the_method": {"known_error": "On compounds with a large volume per atom in our tests, it missed measured formation enthalpies by 0.06 eV per atom and volumes by 1.7% on average. Its competing phases and elements may have used any of our builds. Put on one zero, their energies agreed within 0.13 meV per atom in nine of ten, but about one magnetic run in fifty ended in another state."}}, "run_times": {"relaxation_and_ground_state": ["The learned potential PET-MAD, first guess at the structure, which DFT may not use (8 atoms): 9 s on 4 vCPUs (Intel Xeon).", "Our DFT code, r²SCAN+rVV10 single point, 2 runs (8 atoms): 8 s (32 k-points) and 28 s (50 k-points, spin-polarised) on 4 vCPUs (Intel Xeon).", "Our DFT code, r²SCAN+rVV10 relaxation (8 atoms, 50 k-points, 7 steps): 38 s on 4 vCPUs (Intel Xeon).", "Our DFT code, r²SCAN+rVV10 relaxation (8 atoms, 192 k-points, 2 steps): 8 s on 16 vCPUs (Intel Xeon).", "Our DFT code, r²SCAN+rVV10 single point with band energies, 2 runs (8 atoms, 50 k-points): 17 s (bands at 45 k-points) and 20 s (bands at 26 k-points) on 4 vCPUs (Intel Xeon).", "Our DFT code, r²SCAN+rVV10+SOC single point with band energies, 2 runs (8 atoms, 32 k-points): 8 s (bands at 11 k-points) and 13 s (with a search for the band edges over many further k-points) on 16 vCPUs (Intel Xeon).", "Together these used 16 vCPU-minutes."]}}